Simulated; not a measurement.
{"formula": "C14H10CdN6S2", "space_group": "P-1", "property": "one free layer's structure and bands, and the energy to peel it off the crystal", "method": {"name": "r²SCAN+rVV10, with HSE06 for the gap that is marked so", "program": "dft", "known_error": "In our tests its exfoliation energies lay within the wide scatter of measurements for three crystals and 35% under the one measurement for a fourth, the gaps of 11 monolayers were on average a fifth narrower than tunnelling spectra give on a substrate (which itself narrows them), and the ionisation energies of three dichalcogenides were within 0.15 eV of the usual values on a substrate, so that with the narrow gaps their affinities came out 0.4 to 0.6 eV too large, while wide-gap BN's ionisation energy was 1.5 eV too small. Those tests were all without HSE06."}, "notes": ["Here k is in the reciprocal vectors of the layer's cell.", "The layer's values leave out spin–orbit coupling.", "The shortest contact between the crystal's layers is H–H.", "The layer was relaxed with about 14 Å of vacuum between its images, keeping its symmetry, and wasn't tested for distortions or unstable vibrations. Its cell is converged to about 0.3% by its stress, with any steps made between relaxations in fixed cells.", "The space group and the ground state are the bulk crystal's, as are the sizes of the errors in the later notes, though their warnings about the method hold for the layer too.", "The remaining notes are on the crystal's structure and ground state.", "The gap in r²SCAN+rVV10 is typically 20 to 30% too narrow, by our tests."], "caution": "Some of these results are doubtful; see the notes after them.", "structure": {"free_layer": {"layer_group_in_its_standard_setting": "p-1", "cell": {"a": 5.959, "b": 9.541, "gamma": 105.35}, "columns": ["element", "x", "y", "height_Å"], "atoms": [["Cd", 0.0, 0.0, 0.0], ["C", 0.7937, 0.5963, -2.808], ["C", 0.9489, 0.5164, -2.475], ["C", 0.8066, 0.7258, -2.146], ["C", 0.53, 0.0873, -1.529], ["C", 0.1177, 0.5711, -1.505], ["C", 0.2813, 0.4914, -1.075], ["C", 0.1215, 0.7048, -0.918], ["C", 0.8785, 0.2952, 0.918], ["C", 0.7187, 0.5086, 1.075], ["C", 0.8823, 0.4289, 1.505], ["C", 0.47, 0.9127, 1.529], ["C", 0.1934, 0.2742, 2.146], ["C", 0.0511, 0.4836, 2.475], ["C", 0.2063, 0.4037, 2.808], ["N", 0.9682, 0.7792, -1.213], ["N", 0.3468, 0.0843, -1.085], ["N", 0.4281, 0.5438, -0.141], ["N", 0.5719, 0.4562, 0.141], ["N", 0.6532, 0.9157, 1.085], ["N", 0.0318, 0.2208, 1.213], ["H", 0.6597, 0.5574, -3.552], ["H", 0.9375, 0.4117, -2.933], ["H", 0.6857, 0.7903, -2.352], ["H", 0.2766, 0.387, -1.544], ["H", 0.2522, 0.7504, -0.174], ["H", 0.7478, 0.2496, 0.174], ["H", 0.7234, 0.613, 1.544], ["H", 0.3143, 0.2097, 2.352], ["H", 0.0625, 0.5883, 2.933], ["H", 0.3403, 0.4426, 3.552], ["S", 0.7881, 0.0967, -2.142], ["S", 0.2119, 0.9033, 2.142]], "relaxed_in": "r²SCAN+rVV10"}, "bulk_crystal": {"cell": {"a": 6.027, "b": 7.908, "c": 8.69, "alpha": 109.84, "beta": 101.44, "gamma": 94.21}, "sites": [["Cd", "1a", 0, 0, 0], ["C", "2i", 0.0836, 0.2871, 0.6393], ["C", "2i", 0.0999, 0.6922, 0.4759], ["C", "2i", 0.1124, 0.7795, 0.6475], ["C", "2i", 0.2221, 0.1071, 0.4064], ["C", "2i", 0.2447, 0.1836, 0.5787], ["C", "2i", 0.2694, 0.5785, 0.4226], ["C", "2i", 0.4904, 0.7855, 0.0125], ["N", "2i", 0.0457, 0.1249, 0.2948], ["N", "2i", 0.3297, 0.1721, 0.0069], ["N", "2i", 0.4262, 0.5554, 0.5348], ["H", "2i", 0.1018, 0.3538, 0.7736], ["H", "2i", 0.2545, 0.7677, 0.7394], ["H", "2i", 0.2603, 0.5131, 0.2881], ["H", "2i", 0.3475, 0.0294, 0.3535], ["H", "2i", 0.3911, 0.1676, 0.6647], ["S", "2i", 0.24, 0.7229, 0.0389]], "relaxed_in": "r²SCAN+rVV10", "starting_structure": "a measured one from the Crystallography Open Database"}}, "values": {"exfoliation_energy_meV_per_Å2": 14.5, "exfoliation_energy_meV_per_atom": 24, "layer_band_gap_eV": 2.17, "layer_gap_is_direct": null, "layer_least_direct_gap_eV": 2.21, "layer_least_direct_gap_at": "k = (0, 0.5)", "layer_band_gap_hse06_eV": 2.93, "layer_ionisation_energy_eV": 5.68, "layer_electron_affinity_eV": 3.5, "layer_magnetic_order": "none", "layer_thickness_between_outermost_nuclei_Å": 7.1, "layer_strain_when_freed_percent": {"least": -2.3, "greatest": 0.4}, "layer_spacing_in_the_crystal_Å": 6.75, "shortest_contact_between_layers_Å": 2.29}, "ground_state": {"method": "r²SCAN+rVV10", "program": "dft", "energy_above_hull_meV_per_atom": 279, "magnetic_order": "none"}, "notes_on_the_results": {"notes": ["The layer's gap comes out indirect, with its valence top at k = (0.5, −0.5) and its conduction bottom at k = (0, 0.5), but by under 0.1 eV, too little for the method to settle.", "In HSE06, by the DFT code, at the same positions and without spin–orbit coupling, the layer's gap is 2.93 eV, direct or nearly so. The crystal's gap in HSE06 is 2.81 eV."]}, "run_times": {"this_property": ["r²SCAN+rVV10 single point, 14 runs (33 atoms): from 7 s (48 k-points) to 12 s (12 k-points, cell with vacuum) on 16 vCPUs, summing to 2.3 min.", "r²SCAN+rVV10 relaxation in a fixed cell, 9 runs (33 atoms): from 18 s (12 k-points, cell with vacuum, 6 steps) to 26 s (12 k-points, cell with vacuum, 9 steps) on 16 vCPUs (AMD EPYC), summing to 3.3 min.", "r²SCAN+rVV10 single point with band energies, 2 runs (33 atoms, 12 k-points, cell with vacuum): 15 s (bands at 28 k-points) and 29 s (bands at 50 k-points) on 16 vCPUs.", "HSE06 single point with band energies, 2 runs (33 atoms): 31 s (36 k-points, bands at 3 k-points) and 42 s (6 k-points, bands at 2 k-points, cell with vacuum) on 32 vCPUs (AMD EPYC).", "Together these used 2.3 vCPU-hours."]}}